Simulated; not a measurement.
{"formula": "Ta2VO6", "space_group": "P4_2/mnm", "property": "refractive index and optical absorption", "method": {"name": "r²SCAN+U by independent particles, moved to HSE06's gap, without excitons, local fields, phonons or spin–orbit coupling", "program": "dft", "known_error": "We have no test on magnets, and in our tests on 54 other crystals with direct gaps over 1.2 eV, it missed the refractive index measured below the gap by 3% on average."}, "notes": ["In a magnet one shift for all transitions is crude, and those within an ion's own shell, which colour many such crystals, are missing.", "HSE06 can hold up moments and open a false gap in a compound that is really a metal, as many with one d electron or a mixed valence are.", "The onsets share the error of HSE06's gap. In our tests on seven magnetic oxides of Ti or V, HSE06's gap was 0.9 to 2.2 eV wider than the measured one.", "The remaining notes are on the crystal's structure and ground state.", "In our tests on oxides, the gap in r²SCAN with a U missed measured ones by 0.5 eV on average, and was about as often too wide as too narrow.", "r²SCAN+U can choose the wrong magnetic order, or give one to a crystal that really has none."], "caution": "Some of these results are doubtful; see the notes after them.", "values": {"refractive_index_at_long_wavelengths": 2.44, "electronic_permittivity": 5.96, "refractive_index_at_589_nm": 2.82, "refractive_index_at_589_nm_by_polarisation": {"across c": 2.63, "along c": 3.17}, "birefringence_at_long_wavelengths": 0.163, "birefringence_at_589_nm": 0.577, "abbe_number": null, "onset_of_direct_absorption_at_1_per_μm_eV": 1.76, "onset_above_band_gap_eV": 0.19, "onset_of_direct_absorption_at_10_per_μm_eV": 2.07, "direct_absorption_at_589_nm_per_μm": 10, "efficiency_of_an_ideal_solar_cell_0.5_μm_thick_by_direct_absorption_percent": 25.9}, "structure": {"cell": {"a": 4.778, "c": 9.149}, "sites": [["Ta", "4e", 0, 0, 0.3306], ["V", "2a", 0, 0, 0], ["O", "4f", 0.313, 0.313, 0], ["O", "8j", 0.2951, 0.2951, 0.3233]], "relaxed_in": "r²SCAN+U (U = 1 eV on V)", "starting_structure": "a measured one from the Crystallography Open Database"}, "ground_state": {"method": "r²SCAN+U", "program": "dft", "energy_above_hull_meV_per_atom": 0, "magnetic_order": "antiferromagnetic"}, "notes_on_the_results": {"notes": ["Every transition is moved up by 0.72 eV, which makes the least direct gap 1.59 eV, as in HSE06. That is also its band gap, to within 0.02 eV.", "The transition across r²SCAN+U's least direct gap is forbidden or nearly so: its Kane energy 2|p|²/m is under 0.01 eV. No transition at that point up to 3.0 eV higher has a mean Kane energy of 1 eV.", "The polarisations' onsets lie close together: their spread, from where one reaches 1 per μm to where all do, is 0.08 eV.", "Up to 9 eV, the mean ε₂, smoothed, has peaks of 4.7 at 2.7 eV, 6.1 at 6.0 eV and 5.9 at 7.3 eV.", "Light of 589 nm lies above the direct gap, so the index there is the real part of a complex one, which we haven't tested and which can change fast with the wavelength. The mean index doesn't rise from 656 nm to 486, where it is 2.90 and 2.62, so it has no Abbe number.", "Sunlight (AM1.5G) offers 26.5 mA/cm² above the band gap of 1.57 eV, of which a film 500 nm thick on a mirror, with no reflection at its front, absorbs 22.2. With only the radiative loss of a perfect absorber with that gap, a film's efficiency would be 25.9%.", "The order of its spins splits polarisations that the given structure makes alike, so the spread of the onsets is unsure, and the birefringence may owe something to that order.", "The remaining notes are on the crystal's structure and ground state.", "Its volume ends 5% larger than in the measured structure from which it began, which is beyond the usual error.", "The lowest calculated mixture of competing phases rests on the fitted energy of V, with which that metal's compounds are usually off by 0.1 eV for each of its atoms, and seldom by over 0.3. Alloys and other metal-rich compounds of V are left out in r²SCAN+U, and one of them might lower the mixture."]}, "run_times": {"this_property": ["HSE06 single point with band energies (36 atoms, 45 k-points, bands at 2 k-points, spin-polarised): 5.2 min on 32 vCPUs (AMD EPYC).", "r²SCAN+U single point with independent-particle optics, 2 runs (36 atoms, 96 k-points, spin-polarised): 61 s (1 k-point for the optics, 105 empty bands) and 71 min (156 empty bands) on 16 vCPUs (Intel Xeon).", "Together these used 22 vCPU-hours."]}}